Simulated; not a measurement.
{"formula": "CaSc5Bi6", "space_group": "C2/m", "property": "orbital make-up of the electronic states", "method": {"name": "r²SCAN+rVV10, with Löwdin's projections of the states", "program": "our DFT code", "known_error": "In our tests on 61 crystals, our DFT code and VASP agreed within 0.05 eV on a centre and 1 point on a share nine times in ten, but another choice of orbitals often changes a share by 10 to 60% of itself, and typically moves a centre by 0.1 eV, or by 0.3 for an early metal's d and 0.7 for a metal's p."}, "notes": ["Our DFT code projects the states on free atoms' orbitals, made orthogonal by Löwdin's method, and our own script averages over energy, so counts and shares are approximate.", "A shell's centre is the mean energy of the middle 80% of its filled states, over all its element's atoms, and its marks are the means around their 10% and 90% points. Its count includes its share of the bonds, so a formally empty shell has one too.", "Energies are from the Fermi level, and states are counted down to −17 eV. A shell may have gaps between its marks, so its centre is a mean and needn't be a level. Weight in a distant band can pull a mark far out, and the centre too.", "Densities of states are of both spins, and are converged to about 5%, except beside narrow peaks and in dips. Those at the Fermi level are averaged over about 0.1 eV, so beside a steep edge they take in its tail.", "The rest of the states lies in shells that aren't named, such as most elements' outer s, or in no orbital, as between the atoms. Most metals' empty p shells aren't projected on, so their neighbours' counts and shares take in part of that weight.", "The empty d shell of Ca is projected on for the shares, and not for the counts.", "The d shells of Ca and Sc are wide enough to take in part of the neighbours' states, so their weight in the filled states and at the Fermi level can be too high.", "These states are calculated without spin–orbit coupling, which would split Bi 6p."], "structure": {"cell": {"a": 7.416, "b": 12.837, "c": 7.414, "beta": 109.47}, "sites": [["Ca", "2a", 0, 0, 0], ["Sc", "2d", 0, 0.5, 0.5], ["Sc", "4g", 0, 0.3315, 0], ["Sc", "4h", 0, 0.1614, 0.5], ["Bi", "4i", 0.261, 0, 0.7468], ["Bi", "8j", 0.241, 0.3275, 0.7422]], "relaxed_in": "r²SCAN+rVV10", "starting_structure": "a calculated one from the Alexandria database"}, "values": {"filled_shells": {"Sc 3d": {"electrons_per_atom": 1.7, "centre_eV": -1.61, "lower_mark_eV": null, "upper_mark_eV": -0.6}, "Bi 6s": {"electrons_per_atom": 1.7, "centre_eV": -10.49, "lower_mark_eV": -11.0, "upper_mark_eV": -9.5}, "Bi 6p": {"electrons_per_atom": 4.1, "centre_eV": -1.95, "lower_mark_eV": -3.5, "upper_mark_eV": -0.7}}, "states_at_the_fermi_level_per_eV_per_atom": 0.19, "mean_states_per_eV_per_atom_in_ranges_from_the_fermi_level": {"−1.5 to 0 eV": 0.9, "−0.3 to 0 eV": 0.28, "0 to 0.3 eV": 0.15, "0 to 1.5 eV": 0.28}, "shares_at_the_fermi_level_percent": {"Bi 6p": 57, "Sc 3d": 35, "Ca 3d": 5, "the rest": 2}, "states_at_the_fermi_level_per_eV_per_atom_of_its_element": {"Ca 3d": 0.11, "Sc 3d": 0.16, "Bi 6s": 0.002, "Bi 6p": 0.22}}, "ground_state": {"method": "r²SCAN+rVV10", "program": "our DFT code", "energy_above_hull_meV_per_atom": 20, "magnetic_order": "none"}, "notes_on_the_results": {"notes": ["Part of Sc 3d lies far down, among the s bands, which pull its lower mark down to −5.7 eV, so that isn't given as a value.", "Within 1.5 eV of the Fermi level the density of states, per eV and atom and averaged over about 0.1 eV, is highest (1.84) at −1.25 eV. It stays above half of that from −1.58 to −0.78 eV, which reaches beyond those 1.5 eV. Within 1.5 eV of the Fermi level it is lowest (0.11) at +0.35 eV."]}, "run_times": {"this_property": ["Our DFT code, r²SCAN+rVV10 single point with density of states, 2 runs (12 atoms, 180 k-points, 1,210-point k-mesh for the density of states): 61 to 65 s each on 16 vCPUs (AMD EPYC).", "Of these, the runs added for the analysis of the shells (methods run: r²SCAN+rVV10) used 17 vCPU-minutes.", "Of these, the runs added for the analysis of the Fermi level (methods run: r²SCAN+rVV10) used 16 vCPU-minutes.", "A calculation may also rest on runs that weren't added for it."]}}